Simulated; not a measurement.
{"formula": "Cu(C4H4N2)(SCN)", "space_group": "P2_1", "property": "orbital make-up of the electronic states", "method": {"name": "r²SCAN+rVV10, with Löwdin's projections of the states", "program": "our DFT code", "known_error": "In our tests on 61 crystals, our DFT code and VASP agreed within 0.05 eV on a centre and 1 point on a share nine times in ten, but another choice of orbitals often changes a share by 10 to 60% of itself, and typically moves a centre by 0.1 eV, or by 0.3 for an early metal's d and 0.7 for a metal's p."}, "notes": ["Our DFT code projects the states on free atoms' orbitals, made orthogonal by Löwdin's method, and our own script averages over energy, so counts and shares are approximate.", "A shell's centre is the mean energy of the middle 80% of its filled states, over all its element's atoms, and its marks are the means around their 10% and 90% points. Its count includes its share of the bonds, so a formally empty shell has one too.", "What a shell has below the lowest energy that is counted, as in the 2s bands of N, O and F, is left out, so its count can be short.", "Energies are from the valence-band top, and states are counted down to −12 eV. A shell may have gaps between its marks, so its centre is a mean and needn't be a level. Weight in a distant band can pull a mark far out, and the centre too.", "The shares of the highest filled and the lowest empty state are means over any states that are degenerate with them. Those within 0.3 eV can differ, since a flatter band nearby can outweigh that state.", "The rest of the states lies in shells that aren't named, such as most elements' outer s, or in no orbital, as between the atoms. Most metals' empty p shells aren't projected on, so their neighbours' counts and shares take in part of that weight.", "The remaining notes are on the crystal's structure and ground state.", "r²SCAN+rVV10 puts Cu's and Ag's filled d levels too high, so such a compound's gap is typically 0.6 to 1.1 eV too narrow, and can close."], "structure": {"cell": {"a": 3.695, "b": 10.457, "c": 8.198, "beta": 98.17}, "sites": [["Cu", "2a", 0.2016, 0, 0.0967], ["C", "2a", 0.1078, 0.8489, 0.5483], ["C", "2a", 0.194, 0.7192, 0.5462], ["C", "2a", 0.2881, 0.2895, 0.0848], ["C", "2a", 0.3052, 0.6728, 0.404], ["C", "2a", 0.3201, 0.7581, 0.2753], ["N", "2a", 0.1264, 0.928, 0.4229], ["N", "2a", 0.2335, 0.8818, 0.2854], ["N", "2a", 0.2443, 0.1789, 0.097], ["H", "2a", 0.019, 0.893, 0.6557], ["H", "2a", 0.1707, 0.6583, 0.6508], ["H", "2a", 0.3812, 0.5738, 0.3914], ["H", "2a", 0.403, 0.7285, 0.1595], ["S", "2a", 0.3452, 0.4447, 0.0697]], "relaxed_in": "r²SCAN+rVV10", "starting_structure": "a measured one from the Crystallography Open Database"}, "values": {"filled_shells": {"Cu 3d": {"electrons_per_atom": 9.7, "centre_eV": -1.51, "lower_mark_eV": -3.9, "upper_mark_eV": -0.5}, "C 2p": {"electrons_per_atom": 2.5, "centre_eV": -6.19, "lower_mark_eV": -9.4, "upper_mark_eV": -3.3}, "N 2p": {"electrons_per_atom": 3.2, "centre_eV": -5.4, "lower_mark_eV": -8.7, "upper_mark_eV": -2.3}, "H 1s": {"electrons_per_atom": 0.6, "centre_eV": -7.36, "lower_mark_eV": -9.7, "upper_mark_eV": -4.6}, "S 3p": {"electrons_per_atom": 4.4, "centre_eV": -4.23, "lower_mark_eV": -7.9, "upper_mark_eV": -0.7}}, "shares_within_0.3_eV_of_the_valence_band_top_percent": {"Cu 3d": 56, "S 3p": 24, "N 2p": 13, "C 2p": 3, "the rest": 5}, "shares_within_0.3_eV_of_the_conduction_band_bottom_percent": {"N 2p": 47, "C 2p": 46, "Cu 3d": 2, "S 3p": 1, "the rest": 4}, "shares_of_the_highest_filled_state_percent": {"Cu 3d": 52, "S 3p": 29, "N 2p": 12, "C 2p": 2, "the rest": 4}, "shares_of_the_lowest_empty_state_percent": {"N 2p": 47, "C 2p": 46, "Cu 3d": 2, "S 3p": 1, "the rest": 4}}, "ground_state": {"method": "r²SCAN+rVV10", "program": "our DFT code", "energy_above_hull_meV_per_atom": 309, "magnetic_order": "none"}, "notes_on_the_results": {"notes": ["The remaining notes are on the crystal's structure and ground state.", "Its volume ends 7% smaller than in the measured structure from which it began. The calculation leaves out thermal and zero-point expansion."]}, "run_times": {"this_property": ["Our DFT code, r²SCAN+rVV10 single point with density of states (28 atoms, 63 k-points, 630-point k-mesh for the density of states): 74 s on 16 vCPUs (AMD EPYC)."]}}